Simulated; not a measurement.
{"material": "rutile TiO₂ with 1 Bi for Ti and 1 Ta for Ti in 8 formula units, in the lowest arrangement found, stress-free", "wanted": "its permittivity, soft modes and gap, as a capacitor's dielectric", "series": ["rutile TiO₂ with 1 M for Ti and 1 Ta for Ti in 8 formula units, in the lowest arrangement found, stress-free: M changes", "rutile TiO₂ with 1 Bi for Ti in 8 formula units, made neutral, in the lowest arrangement found, stress-free: what makes it neutral changes", "rutile TiO₂ with 1 Bi for Ti and 1 M for Ti in 8 formula units, in the lowest arrangement found, stress-free: M changes", "rutile TiO₂ with n times 1 Bi for Ti and 1 Ta for Ti, in the lowest arrangement found, stress-free: the share changes"], "method": "Plane-wave PAW DFT in VASP 6.6.1 (a patched build, r10 and r13), at 0 K and without spin, in a neutral periodic cell, Ti₆BiTaO₁₆. It has a cutoff of 600 eV, mostly the GW potentials, a correction for Pulay stress, and 16 k-points, moved a quarter of a step off Γ. The learned potential PET-MAD relaxed all 4 distinct arrangements of the added and missing atoms. It then searched for distortions from 37 shaken starts, and PBEsol relaxed its lowest 3 minima and went on from the lowest. As the cell repeats, its added Bi and Ta atoms form endless rows of sites under 4.7 Å apart. Each functional relaxed the atoms and the lattice itself, and went on downhill wherever a vibration at Γ was unstable, alone or with a strain, whose stiffness was taken from the learned potential. So only distortions with this cell's period were tried. Force constants are by central differences: along all 69 directions in PBEsol, and along the soft and polar ones (18 in r²SCAN+rVV10 and 20 in the LDA) in the others, with PBEsol's between the rest. Optical permittivities and Born charges are by perturbation theory, which VASP doesn't have for meta-GGAs. So each permittivity that is labelled r²SCAN+rVV10 has that functional's structure and forces, but PBEsol's optical part and Born charges on that structure. For fields of 1 MV/cm, the atoms are relaxed at fixed strain under the field's forces on their zero-field Born charges, with the symmetry that the field leaves. Gaps are on a finer mesh through Γ. A hybrid's is for the r²SCAN+rVV10 structure, as PBEsol's gap there plus the hybrid's change from it on a coarse mesh. The dielectric-dependent hybrid is PBE0 with its share of exact exchange set to 1 over PBEsol's mean optical permittivity there.", "definitions": "Permittivities are relative and at fixed strain, for one domain with classical ions at 0 K, and have no part from moving walls, hopping defects or carriers. a, b and c are the conventional axes of the ideal rutile structure, as this cell deforms them. Where it shears them, values along a, b and c are along the three perpendicular directions that lie nearest to them. A mean is a third of the trace. A numerical range is for every force constant being 0.1 eV/Å² stiffer or softer, and a permittivity is given as over a value where a direction that carries a dipole is too flat to resolve. The permittivity between two fields is the change in electric displacement over the change in field, each applied to the relaxed cell. An axis's soft mode is the lowest transverse vibration that gives at least a tenth of the ions' permittivity along it, or else the one that gives most. Where several give about a tenth, a slight change in the forces can change which that is. A negative frequency is an imaginary one. A polar distortion is one that allows a polarisation which the ions on their ideal sites wouldn't, and may be only a dopant's off-centring. Shifts are from the nearest ideal sites, less the anions' mean shift. Their polarisation has no part from the electrons, and includes that of the atoms that move around a dopant or vacancy, which isn't ferroelectricity. Space groups hold within 0.012 Å, and coordinations are Hoppe's effective ones. A cell's framework is the bonds of the cations on Ti's sites, up to 1.3 times each one's mean length. The cell counts as its phase while it keeps most of the ideal framework's bonds, gains few others, and keeps roughly its shape, so it may be tilted, distorted, or rebuilt around a dopant.", "known_errors": ["Against measurements, where the first method is judged by marks that were set beforehand. In these checks alone, a cell with any polar distortion counts as having a 1/ε of 0, since none of the measured crystals is ferroelectric.", "1/ε of rutile, anatase, SnO₂ and GeO₂ at room temperature, in r²SCAN+rVV10, PBEsol and the LDA: 7 values are off by a mean 27%, 31% and 21%, or with signs −23%, −31% and −19% (mark 20%). That misses.", "1/ε of rutile, titanates and BaZrO₃ under 50 K, in r²SCAN+rVV10, PBEsol and the LDA: 6 values are off by a mean 32%, 49% and 31%, or with signs −27%, −49% and −2.7% (mark 20%). That misses.", "1/ε between undoped oxides or their axes, in r²SCAN+rVV10, PBEsol and the LDA: 20 changes are off by 23%, 24% and 26% of their mean size (mark 50%); the sign is right in 20, 20 and 20 of 20 (mark 80%). That passes. Scored again afterwards, with each polar cell's own permittivity: 20 changes are off by 24%, 26% and 26% of their mean size; the sign is right in 20, 19 and 20 of 20.", "1/ε with doping or alloying, in rutile, perovskites and MgO, where Al in rutile has only a sign, in r²SCAN+rVV10, PBEsol and the LDA: 7 changes are off by 132%, 122% and 136% of their mean size (mark 50%); the sign is right in 8, 5 and 7 of 10 (mark 80%). That misses. Scored again afterwards, with each polar cell's own permittivity: 7 changes are off by 62%, 72% and 63% of their mean size; the sign is right in 8, 6 and 7 of 10.", "SrTiO₃'s permittivity between ±1 MV/cm at room temperature, from a fit that is probably extrapolated, and which of two directions in rutile a field lowers more, in r²SCAN+rVV10, PBEsol and the LDA: 1 value is off by 39%, 54% and 17%, or with signs 39%, 54% and 17% (mark 30%); the sign is right in 1, 1 and 1 of 1 (mark 100%). That misses.", "Undoped oxides' soft modes at room temperature, in r²SCAN+rVV10, PBEsol and the LDA: 11 values are off by a mean 17%, 27% and 15%, or with signs −14%, −27% and −9% (mark 15%). That misses.", "Undoped oxides' lattice constants at room temperature, in r²SCAN+rVV10, PBEsol and the LDA: 12 values are off by a mean 0.2%, 0.3% and 1.2%, or with signs −0.2%, −0.3% and −1.2% (mark 0.5%). That passes.", "Undoped oxides' optical permittivity, which for the first method is PBEsol's on its structure, in r²SCAN+rVV10, PBEsol and the LDA: 7 values are off by a mean 15%, 16% and 15%, or with signs 15%, 16% and 15% (mark 10%). That misses.", "Undoped oxides' gaps, mostly optical ones, in HSE06, the dielectric-dependent hybrid, r²SCAN+rVV10, PBEsol and the LDA: 18 values are off by a mean 8%, 6%, 29%, 42% and 40%, or with signs −2.6%, 3.0%, −29%, −42% and −40% (mark 10%); 11 changes are off by 38%, 20%, 38%, 48% and 43% of their mean size (mark 50%); the sign is right in 10, 11, 10, 9 and 10 of 11 (mark 80%). That passes.", "Undoped rutile TiO₂ is much too soft here. Its permittivity in r²SCAN+rVV10 is about 270 along a and 440 along c, against a measured 90 and 167 at room temperature, and 115 and 251 at 4 K (Samara and Peercy). So it probably turns polar too readily with strain or dopants. In PBEsol even the stress-free crystal distorts, by its vibration at (½, ½, ¼), which the real one doesn't.", "A ferroelectric cell's permittivity is that of one frozen domain. So a dopant or strain that makes it more polar can lower it here, and yet raise it at room temperature, by bringing the Curie point nearer. No such permittivity has a check against measurements.", "A finer k-mesh moved a soft mode's force constant by up to 0.1 eV/Å² in rutile, anatase and SrTiO₃, which is about 3% of a permittivity of 100, and 30% of one of 1,000. Equivalent axes can differ by as much. Four cases were repeated whole on finer meshes, which moved their gaps by under 1%.", "In the first 63 repeats in Quantum ESPRESSO, with other potentials, PBEsol's 1/ε differed by a median 3%. Soft crystals differed more: KTaO₃'s permittivity was about 330 here and 2,500 there, and BaO's 109 and 75.", "A doped cell is one arrangement, and not an average over them. So the arrangement, and the cell's shape, can decide the sign of a change, and of a trend with the share.", "The learned potential slightly favours polar forms. Of the first 135 cells that were searched again from another seed, two ended lower, by 1 and 4 meV per formula unit. "], "doubts": ["Some of these results are doubtful; see the notes after them."], "static_permittivity_along_a_b_c": {"r²SCAN+rVV10": [65.8, 65.8, 69.9], "PBEsol": [47.3, 47.3, 76.4], "LDA": [65.9, 65.9, 69.9]}, "mean_static_permittivity": {"r²SCAN+rVV10": 67.1, "PBEsol": 57.0, "LDA": 67.2}, "principal_static_permittivities": {"r²SCAN+rVV10": [49.4, 75.7, 76.4], "PBEsol": [28.1, 64.3, 78.6], "LDA": [54.8, 71.7, 75.1]}, "optical_permittivity_along_a_b_c": {"PBEsol on the r²SCAN+rVV10 structure": [6.63, 6.63, 7.85], "PBEsol": [6.3, 6.3, 7.67], "LDA": [6.79, 6.79, 8.05]}, "along c (the most polarisable axis in PBEsol)": {"static_permittivity's_numerical_range": {"r²SCAN+rVV10": [67.9, 72.2], "PBEsol": [73.9, 79.2], "LDA": [68.0, 72.0]}, "permittivity_between_fields_of_±1_MV_per_cm": {"r²SCAN+rVV10": 70.9, "PBEsol": 76.8, "LDA": 70.5}, "polarisation_gained_in_each_field_uC_per_cm2": {"r²SCAN+rVV10": [5.8, 6.58], "PBEsol": [6.42, 7.0], "LDA": [5.8, 6.51]}, "energy_stored_in_each_field_J_per_cm3": {"r²SCAN+rVV10": [2.84, 3.38], "PBEsol": [3.16, 3.55], "LDA": [2.84, 3.32]}}, "soft_mode_along_a_b_c_per_cm": {"r²SCAN+rVV10": [185, 185, 160], "PBEsol": [196, 196, 89], "LDA": [74, 74, 162]}, "its_share_of_the_ions'_permittivity": {"r²SCAN+rVV10": [0.35, 0.35, 0.28], "PBEsol": [0.44, 0.44, 0.25], "LDA": [0.14, 0.14, 0.26]}, "the_cell's_lowest_and_highest_optical_vibration_per_cm": {"PBEsol": [50, 811]}, "gap_eV": {"r²SCAN+rVV10": 1.73, "PBEsol": 1.77, "LDA": 1.36, "HSE06": 2.6, "dielectric-dependent hybrid": 2.55}, "dielectric-dependent_hybrid's_share_of_exact_exchange": 0.142, "space_group": {"r²SCAN+rVV10": "Cm, with a polar distortion", "PBEsol": "Cm, with a polar distortion", "LDA": "Cm, with a polar distortion"}, "a_b_c_A": {"r²SCAN+rVV10": [4.726, 4.726, 3.056], "PBEsol": [4.776, 4.776, 3.039], "LDA": [4.686, 4.686, 3.024]}, "angles_deg": {"r²SCAN+rVV10": [90.0, 90.0, 92.8], "PBEsol": [90.3, 89.7, 94.0], "LDA": [90.0, 90.0, 92.4]}, "volume_per_formula_unit_A3": {"r²SCAN+rVV10": 34.1, "PBEsol": 34.59, "LDA": 33.17}, "mean_polar_shift_of_Ti_along_a_b_c_A": {"r²SCAN+rVV10": [-0.092, 0.092, 0.047], "PBEsol": [-0.089, 0.089, 0.035], "LDA": [-0.086, 0.086, 0.042]}, "polarisation_of_the_ions'_shifts_by_formal_charges_uC_per_cm2": {"r²SCAN+rVV10": 18.0, "PBEsol": 15.4, "LDA": 17.3}, "what_explains_them_in_r²SCAN+rVV10": {"by_element": {"Bi": {"mean_bond_A": 2.262, "shortest_bond_A": 2.214, "coordination": 6.0, "largest_shift_A": 0.01, "mean_PBEsol_born_charge_along_a_b_c_e": [4.89, 4.9, 6.04]}, "Ti": {"mean_bond_A": 1.936, "shortest_bond_A": 1.814, "coordination": 5.3, "largest_shift_A": 0.3, "mean_PBEsol_born_charge_along_a_b_c_e": [5.72, 5.72, 6.72]}, "Ta": {"mean_bond_A": 1.981, "shortest_bond_A": 1.883, "coordination": 5.8, "largest_shift_A": 0.13, "mean_PBEsol_born_charge_along_a_b_c_e": [6.72, 6.72, 8.17]}, "O": {"largest_shift_A": 0.33, "mean_PBEsol_born_charge_along_a_b_c_e": [-2.87, -2.87, -3.41]}}, "framework's_bonds": {"ideal": 48, "lost": 0, "new": 0}, "valence_edge": {"over_the_mean_potential_at_the_oxygen_cores_eV": 123.54, "elements'_shares": {"O": 0.59, "Bi": 0.26, "Ti": 0.14}}, "conduction_edge": {"over_the_mean_potential_at_the_oxygen_cores_eV": 125.27, "elements'_shares": {"Ti": 0.88, "Ta": 0.06, "O": 0.05}}}, "changes": {"from": "rutile TiO₂, stress-free", "1000 over the mean static permittivity": {"r²SCAN+rVV10": 11.8, "PBEsol": 15.4, "LDA": 10.8, "methods_agree_on_the_sign": "yes"}, "the permittivity between fields of ±1 MV/cm along the most polarisable axis": {"r²SCAN+rVV10": -233.1, "PBEsol": -338.2, "LDA": -201.5, "methods_agree_on_the_sign": "yes"}, "the gap, in eV": {"r²SCAN+rVV10": -0.48, "PBEsol": -0.1, "LDA": -0.48, "HSE06": -0.8, "dielectric-dependent hybrid": -0.45, "methods_agree_on_the_sign": "yes"}}, "r²SCAN+rVV10_structure": {"cell_A": [[4.611, 4.611, 0.0], [4.839, -4.839, -0.004], [-4.723, 0.112, -6.11]], "fractional_positions": {"Bi": "0.3768 0.8826 0.7535", "Ti": "0.1207 0.6427 0.2414; 0.8805 0.3474 0.7609; 0.6309 0.0924 0.2618; 0.9930 0.9878 0.9860; 0.7377 0.7101 0.4754; 0.4967 0.4902 0.9935", "Ta": "0.2434 0.2607 0.4867", "O": "0.3779 0.2072 0.7557; 0.3749 0.5553 0.7497; 0.0189 0.7340 0.4536; 0.4346 0.7340 0.4536; 0.1306 0.3355 0.2612; 0.1297 0.9373 0.2594; 0.1887 0.5013 0.9899; 0.8819 0.0777 0.7637; 0.8732 0.6985 0.7465; 0.5636 0.2538 0.5128; 0.9492 0.2538 0.5128; 0.6197 0.4316 0.2394; 0.3144 0.0234 0.0527; 0.7383 0.0234 0.0527; 0.6236 0.8179 0.2471; 0.8012 0.5013 0.9899"}}, "notes_on_the_results": {"doubts": ["In r²SCAN+rVV10, PBEsol and the LDA the cell is polar, so its permittivity may be a frozen ferroelectric's, and far from that at room temperature."]}, "run_times": ["a search with the learned potential PET-MAD, 3 runs (24 atoms): 69 to 182 s each on 16 vCPUs (AMD EPYC).", "PBEsol relaxation in VASP, 16 runs (24 atoms): 75 to 641 s each on 16 vCPUs (AMD EPYC, Intel Xeon).", "PBEsol forces on displaced atoms in VASP, 14 runs (24 atoms): 856 to 1,670 s each on 16 vCPUs (AMD EPYC, Intel Xeon).", "r²SCAN+rVV10 relaxation in VASP, 7 runs (24 atoms): 444 to 1,355 s each on 16 vCPUs (AMD EPYC).", "PBEsol permittivity and Born charges by perturbation theory in VASP, 3 runs (24 atoms): 966 to 1,400 s each on 16 vCPUs (AMD EPYC, Intel Xeon).", "r²SCAN+rVV10 forces on displaced atoms in VASP, 14 runs (24 atoms): 487 to 1,559 s each on 16 vCPUs (AMD EPYC, Intel Xeon).", "LDA relaxation in VASP, 4 runs (24 atoms): 286 to 1,236 s each on 16 vCPUs (AMD EPYC).", "LDA forces on displaced atoms in VASP, 10 runs (24 atoms): 120 to 902 s each on 16 vCPUs (AMD EPYC, Intel Xeon).", "r²SCAN+rVV10 relaxation under constant forces in VASP, 2 runs (24 atoms): 1,324 to 1,442 s each on 16 vCPUs (Intel Xeon).", "r²SCAN+rVV10 levels on a fine mesh in VASP (24 atoms): 872 s on 16 vCPUs (AMD EPYC).", "PBEsol relaxation under constant forces in VASP, 2 runs (24 atoms): 493 to 525 s each on 16 vCPUs (AMD EPYC).", "PBEsol levels on a fine mesh in VASP, 4 runs (24 atoms): 230 to 518 s each on 16 vCPUs (AMD EPYC, Intel Xeon).", "LDA permittivity and Born charges by perturbation theory in VASP (24 atoms): 2,769 s on 16 vCPUs (AMD EPYC).", "LDA relaxation under constant forces in VASP, 2 runs (24 atoms): 304 to 309 s each on 16 vCPUs (AMD EPYC).", "LDA levels on a fine mesh in VASP (24 atoms): 387 s on 16 vCPUs (AMD EPYC).", "HSE06 single point in VASP, 3 runs (24 atoms): 1,198 to 1,322 s each on 32 vCPUs (AMD EPYC, Intel Xeon).", "dielectric-dependent hybrid single point in VASP (24 atoms): 1,268 s on 32 vCPUs (Intel Xeon).", "a search with the learned potential PET-MAD (24 atoms): 97 s on 32 vCPUs (AMD EPYC)."]}